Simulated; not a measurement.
{"series": "AlN with 8 X on cation sites and 8 Ti on cation sites, in a cell of 48 formula units, stress-free", "what_changes": "the element X", "about": "These values are gathered from the members' own records, and the series may have further members that aren't given here. A pair of members is compared in the methods that have both. The methods disagree on it if two put it in opposite orders, each by more than any stated margin, and it's otherwise too close to tell if one is within that margin. Signs are counted likewise. A percentage is null where the mean size is within the margin. Agreement between methods doesn't show that they're right.", "quantities": [{"quantity": "the rock salt phase's energy over the wurtzite phase's, in meV per formula unit", "methods_and_checks": ["DFT, from structures that the learned potential PET-MAD proposed. Each semilocal functional has its own relaxations, and any other method is a single point on those of r²SCAN+rVV10. Rock salt's cations are always quasi-random. The nearest checks against measurements follow, for r²SCAN+rVV10. The dopant's share past which rock salt is lower than wurtzite, against where it first appears in films: 33% off on 4 values (mark 25%). This missed our marks. It's 49% against 35 to 40% in AlScN, 37% against 58% in ZnMgO, and 19% against 30% in AlCrN."], "members": [{"member": "Mg", "r²SCAN+rVV10": 94.1, "r²SCAN": 139.1, "PBEsol": 24.6, "LDA": -3.0, "HSE06": 103.3}, {"member": "Ca", "r²SCAN+rVV10": 239.5, "r²SCAN": 284.4, "PBEsol": 155.0, "LDA": 130.9, "HSE06": 258.6}, {"member": "Zn", "r²SCAN+rVV10": 244.1, "r²SCAN": 290.8, "PBEsol": 173.6, "LDA": 156.4, "HSE06": 254.9}, {"member": "Be", "r²SCAN+rVV10": 222.8, "r²SCAN": 261.0, "PBEsol": 141.3, "LDA": 123.4, "HSE06": 221.2}, {"member": "Sr", "note": "No value, as the wurtzite phase had 1 of its 24 columns turn over."}], "agreement": {"margin": 2.0, "all methods": {"on_each_member's_sign": {"agree": 3, "disagree": 1}, "on_each_pair's_order": {"agree": 5, "disagree": 1}}, "r²SCAN against r²SCAN+rVV10": {"on_each_member's_sign": {"agree": 4, "disagree": 0}, "on_each_pair's_order": {"agree": 6, "disagree": 0}, "mean_difference": 43.7, "mean_absolute_difference_as_percent_of_the_mean_size": 21.8, "mean_absolute_difference_in_changes_between_members_as_percent_of_their_mean_size": 5.5}, "PBEsol against r²SCAN+rVV10": {"on_each_member's_sign": {"agree": 4, "disagree": 0}, "on_each_pair's_order": {"agree": 6, "disagree": 0}, "mean_difference": -76.5, "mean_absolute_difference_as_percent_of_the_mean_size": 38.2, "mean_absolute_difference_in_changes_between_members_as_percent_of_their_mean_size": 12.0}, "LDA against r²SCAN+rVV10": {"on_each_member's_sign": {"agree": 3, "disagree": 1}, "on_each_pair's_order": {"agree": 6, "disagree": 0}, "mean_difference": -98.2, "mean_absolute_difference_as_percent_of_the_mean_size": 49.1, "mean_absolute_difference_in_changes_between_members_as_percent_of_their_mean_size": 13.9}, "HSE06 against r²SCAN+rVV10": {"on_each_member's_sign": {"agree": 4, "disagree": 0}, "on_each_pair's_order": {"agree": 5, "disagree": 1}, "mean_difference": 9.38, "mean_absolute_difference_as_percent_of_the_mean_size": 5.1, "mean_absolute_difference_in_changes_between_members_as_percent_of_their_mean_size": 13.6}}}, {"quantity": "the wurtzite phase's gap, in eV", "methods_and_checks": ["DFT, from structures that the learned potential PET-MAD proposed. Each semilocal functional has its own relaxations, and any other method is a single point on those of r²SCAN+rVV10. The gap counts a defect's level. The nearest checks against measurements follow. The HSE06 gap, against AlScN, AlBN, AlYN and ZnMgO films: 12% off on 13 values (mark 10%); the changes are 39% off; 7 of 8 go the right way. This missed our marks."], "members": [{"member": "Mg", "r²SCAN+rVV10": 1.82, "r²SCAN": 1.82, "PBEsol": 1.56, "LDA": 1.54, "HSE06": 2.74}, {"member": "Ca", "r²SCAN+rVV10": 1.61, "r²SCAN": 1.62, "PBEsol": 1.36, "LDA": 1.34, "HSE06": 2.48}, {"member": "Zn", "r²SCAN+rVV10": 1.57, "r²SCAN": 1.58, "PBEsol": 1.35, "LDA": 1.32, "HSE06": 2.49}, {"member": "Be", "r²SCAN+rVV10": 2.15, "r²SCAN": 2.16, "PBEsol": 1.84, "LDA": 1.81, "HSE06": 3.04}, {"member": "Sr", "note": "No value, as the wurtzite phase had 1 of its 24 columns turn over."}], "agreement": {"margin": 0.03, "all methods": {"on_each_member's_sign": {"agree": 4, "disagree": 0}, "on_each_pair's_order": {"agree": 5, "disagree": 0, "too_close_to_tell": 1}}, "r²SCAN against r²SCAN+rVV10": {"on_each_member's_sign": {"agree": 4, "disagree": 0}, "on_each_pair's_order": {"agree": 6, "disagree": 0}, "mean_difference": 0.0075, "mean_absolute_difference_as_percent_of_the_mean_size": 0.4, "mean_absolute_difference_in_changes_between_members_as_percent_of_their_mean_size": 1.5}, "PBEsol against r²SCAN+rVV10": {"on_each_member's_sign": {"agree": 4, "disagree": 0}, "on_each_pair's_order": {"agree": 5, "disagree": 0, "too_close_to_tell": 1}, "mean_difference": -0.26, "mean_absolute_difference_as_percent_of_the_mean_size": 14.5, "mean_absolute_difference_in_changes_between_members_as_percent_of_their_mean_size": 14.4}, "LDA against r²SCAN+rVV10": {"on_each_member's_sign": {"agree": 4, "disagree": 0}, "on_each_pair's_order": {"agree": 5, "disagree": 0, "too_close_to_tell": 1}, "mean_difference": -0.285, "mean_absolute_difference_as_percent_of_the_mean_size": 15.9, "mean_absolute_difference_in_changes_between_members_as_percent_of_their_mean_size": 14.4}, "HSE06 against r²SCAN+rVV10": {"on_each_member's_sign": {"agree": 4, "disagree": 0}, "on_each_pair's_order": {"agree": 5, "disagree": 0, "too_close_to_tell": 1}, "mean_difference": 0.9, "mean_absolute_difference_as_percent_of_the_mean_size": 50.3, "mean_absolute_difference_in_changes_between_members_as_percent_of_their_mean_size": 9.2}}}, {"quantity": "the barrier to uniform reversal by the layered hexagonal structure, in meV per formula unit", "methods_and_checks": ["DFT, from structures that the learned potential PET-MAD proposed. Each semilocal functional has its own relaxations, and any other method is a single point on those of r²SCAN+rVV10. A barrier is its top over the starting state, so it leaves out the larger climb from any lower structure on the way. Barriers have no measured values. The nearest checks against measurements follow, for r²SCAN+rVV10. The steepest slope of a uniform reversal's energy against its polarisation, in stress-free cells, against alloy films' coercive fields: 4.0 times as large on 9 values (mark 50%). This missed our marks. In clamped AlScN it's 6 times. Films switch by nuclei and moving walls. That slope's relative changes, against those of coercive fields: the changes are 39% off; 12 of 14 go the right way. This met our marks."], "members": [{"member": "Mg", "r²SCAN+rVV10": 91.5, "r²SCAN": 100.5, "PBEsol": 68.8, "LDA": 61.8, "HSE06": 94.1}, {"member": "Ca", "r²SCAN+rVV10": 169.9, "r²SCAN": 181.4, "PBEsol": 129.9, "LDA": 120.6, "HSE06": 174.6}, {"member": "Zn", "r²SCAN+rVV10": 153.7, "r²SCAN": 164.4, "PBEsol": 124.2, "LDA": 119.3, "HSE06": 155.8}, {"member": "Be", "r²SCAN+rVV10": 136.6, "r²SCAN": 145.4, "PBEsol": 104.2, "LDA": 98.7, "HSE06": 136.8}, {"member": "Sr", "note": "No value, as the wurtzite phase had 1 of its 24 columns turn over."}], "agreement": {"margin": 2.0, "all methods": {"on_each_member's_sign": {"agree": 4, "disagree": 0}, "on_each_pair's_order": {"agree": 5, "disagree": 0, "too_close_to_tell": 1}}, "r²SCAN against r²SCAN+rVV10": {"on_each_member's_sign": {"agree": 4, "disagree": 0}, "on_each_pair's_order": {"agree": 6, "disagree": 0}, "mean_difference": 10.0, "mean_absolute_difference_as_percent_of_the_mean_size": 7.3, "mean_absolute_difference_in_changes_between_members_as_percent_of_their_mean_size": 3.9}, "PBEsol against r²SCAN+rVV10": {"on_each_member's_sign": {"agree": 4, "disagree": 0}, "on_each_pair's_order": {"agree": 6, "disagree": 0}, "mean_difference": -31.1, "mean_absolute_difference_as_percent_of_the_mean_size": 22.6, "mean_absolute_difference_in_changes_between_members_as_percent_of_their_mean_size": 21.7}, "LDA against r²SCAN+rVV10": {"on_each_member's_sign": {"agree": 4, "disagree": 0}, "on_each_pair's_order": {"agree": 5, "disagree": 0, "too_close_to_tell": 1}, "mean_difference": -37.8, "mean_absolute_difference_as_percent_of_the_mean_size": 27.4, "mean_absolute_difference_in_changes_between_members_as_percent_of_their_mean_size": 24.7}, "HSE06 against r²SCAN+rVV10": {"on_each_member's_sign": {"agree": 4, "disagree": 0}, "on_each_pair's_order": {"agree": 6, "disagree": 0}, "mean_difference": 2.4, "mean_absolute_difference_as_percent_of_the_mean_size": 1.7, "mean_absolute_difference_in_changes_between_members_as_percent_of_their_mean_size": 5.5}}}, {"quantity": "the barrier on the lowest free path found, in meV per formula unit", "methods_and_checks": ["DFT, from structures that the learned potential PET-MAD proposed. Each semilocal functional has its own relaxations, and any other method is a single point on those of r²SCAN+rVV10. A barrier is its top over the starting state, so it leaves out the larger climb from any lower structure on the way. On a free path the rows of atoms needn't reverse in step, so its barrier depends on the cell's size. The main method is r²SCAN+rVV10. The other methods have only the saddle that is highest in the main one. Barriers have no measured values. The nearest checks against measurements follow, for r²SCAN+rVV10. The steepest slope of a uniform reversal's energy against its polarisation, in stress-free cells, against alloy films' coercive fields: 4.0 times as large on 9 values (mark 50%). This missed our marks. In clamped AlScN it's 6 times. Films switch by nuclei and moving walls. That slope's relative changes, against those of coercive fields: the changes are 39% off; 12 of 14 go the right way. This met our marks."], "members": [{"member": "Mg", "r²SCAN+rVV10": 67.8, "r²SCAN": 64.8, "PBEsol": 64.8, "LDA": 67.6, "HSE06": 63.8}, {"member": "Ca", "r²SCAN+rVV10": 61.0, "r²SCAN": 59.9, "PBEsol": 56.1, "LDA": 57.6, "HSE06": 59.2}, {"member": "Zn", "r²SCAN+rVV10": 86.8, "r²SCAN": 83.6, "PBEsol": 81.8, "LDA": 84.9, "HSE06": 82.9}, {"member": "Be", "r²SCAN+rVV10": 61.6, "r²SCAN": 58.0, "PBEsol": 60.3, "LDA": 63.2, "HSE06": 57.6}, {"member": "Sr", "note": "No value, as the wurtzite phase had 1 of its 24 columns turn over."}], "agreement": {"margin": 2.0, "all methods": {"on_each_member's_sign": {"agree": 4, "disagree": 0}, "on_each_pair's_order": {"agree": 5, "disagree": 0, "too_close_to_tell": 1}}, "r²SCAN against r²SCAN+rVV10": {"on_each_member's_sign": {"agree": 4, "disagree": 0}, "on_each_pair's_order": {"agree": 5, "disagree": 0, "too_close_to_tell": 1}, "mean_difference": -2.73, "mean_absolute_difference_as_percent_of_the_mean_size": 3.9, "mean_absolute_difference_in_changes_between_members_as_percent_of_their_mean_size": 9.2}, "PBEsol against r²SCAN+rVV10": {"on_each_member's_sign": {"agree": 4, "disagree": 0}, "on_each_pair's_order": {"agree": 5, "disagree": 0, "too_close_to_tell": 1}, "mean_difference": -3.55, "mean_absolute_difference_as_percent_of_the_mean_size": 5.1, "mean_absolute_difference_in_changes_between_members_as_percent_of_their_mean_size": 15.6}, "LDA against r²SCAN+rVV10": {"on_each_member's_sign": {"agree": 4, "disagree": 0}, "on_each_pair's_order": {"agree": 5, "disagree": 0, "too_close_to_tell": 1}, "mean_difference": -0.975, "mean_absolute_difference_as_percent_of_the_mean_size": 2.6, "mean_absolute_difference_in_changes_between_members_as_percent_of_their_mean_size": 20.0}, "HSE06 against r²SCAN+rVV10": {"on_each_member's_sign": {"agree": 4, "disagree": 0}, "on_each_pair's_order": {"agree": 5, "disagree": 0, "too_close_to_tell": 1}, "mean_difference": -3.42, "mean_absolute_difference_as_percent_of_the_mean_size": 4.9, "mean_absolute_difference_in_changes_between_members_as_percent_of_their_mean_size": 8.0}}}, {"quantity": "the polarisation that reverses by the layered hexagonal structure, in μC/cm²", "methods_and_checks": ["DFT, from structures that the learned potential PET-MAD proposed. Each semilocal functional has its own relaxations, and any other method is a single point on those of r²SCAN+rVV10. The nearest checks against measurements follow, for r²SCAN+rVV10. The polarisation, against the remanent one of AlScN, AlBN, AlYN, AlGdN, GaScN and ZnMgO films: 7% off on 15 values (mark 10%); the changes are 37% off; 6 of 6 go the right way. This met our marks."], "members": [{"member": "Mg", "r²SCAN+rVV10": 124.4, "r²SCAN": 124.5, "PBEsol": 123.2, "LDA": 124.6}, {"member": "Ca", "r²SCAN+rVV10": 118.9, "r²SCAN": 118.9, "PBEsol": 117.7, "LDA": 119.0}, {"member": "Zn", "r²SCAN+rVV10": 128.8, "r²SCAN": 128.6, "PBEsol": 128.0, "LDA": 129.8}, {"member": "Be", "r²SCAN+rVV10": 129.0, "r²SCAN": 129.2, "PBEsol": 127.3, "LDA": 128.4}, {"member": "Sr", "note": "No value, as the wurtzite phase had 1 of its 24 columns turn over."}], "agreement": {"margin": 0.3, "all methods": {"on_each_member's_sign": {"agree": 4, "disagree": 0}, "on_each_pair's_order": {"agree": 5, "disagree": 1}}, "r²SCAN against r²SCAN+rVV10": {"on_each_member's_sign": {"agree": 4, "disagree": 0}, "on_each_pair's_order": {"agree": 5, "disagree": 0, "too_close_to_tell": 1}, "mean_difference": 0.025, "mean_absolute_difference_as_percent_of_the_mean_size": 0.1, "mean_absolute_difference_in_changes_between_members_as_percent_of_their_mean_size": 3.7}, "PBEsol against r²SCAN+rVV10": {"on_each_member's_sign": {"agree": 4, "disagree": 0}, "on_each_pair's_order": {"agree": 5, "disagree": 0, "too_close_to_tell": 1}, "mean_difference": -1.23, "mean_absolute_difference_as_percent_of_the_mean_size": 1.0, "mean_absolute_difference_in_changes_between_members_as_percent_of_their_mean_size": 7.8}, "LDA against r²SCAN+rVV10": {"on_each_member's_sign": {"agree": 4, "disagree": 0}, "on_each_pair's_order": {"agree": 5, "disagree": 0, "too_close_to_tell": 1}, "mean_difference": 0.175, "mean_absolute_difference_as_percent_of_the_mean_size": 0.4, "mean_absolute_difference_in_changes_between_members_as_percent_of_their_mean_size": 14.1}}}]}